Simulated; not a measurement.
{"formula": "CaF2", "space_group": "Fm-3m", "property": "band gap", "method": {"name": "HSE06, without phonons or spin–orbit coupling, but for the values that name the coupling", "program": "dft", "known_error": "In our tests on 19 halides to which it gave over 6 eV, HSE06 was 2 eV narrower than the measured gap on average."}, "caution": "The crystal's structure or ground state is in some doubt; see the notes after the results.", "values": {"band_gap_eV": 9.45, "gap_type": "indirect", "valence_top_at": "X", "conduction_bottom_at": "Γ", "least_direct_gap_eV": 9.72, "least_direct_gap_at": "Γ", "band_gap_with_spin_orbit_eV": 9.45}, "measured": ["The measured band gap is 12.1 eV, at an unstated temperature, taken here to be of the form with space group Fm-3m (quoted by Osanloo et al., Nature Communications, 2021).", "Another published value of the band gap is 11.8 ± 0.1 eV, at 298 K, by two-photon excitation, on a single crystal, taken here to be of the form with space group Fm-3m (quoted by Rodnyi, Physics of the Solid State, 2024).", "The measured least direct gap is 12.1 eV, at an unstated temperature, by ultraviolet reflectance (quoted by Cadelano and Cappellini, arXiv:1107.5962, 2011).", "The measured optical gap is 11.11 eV, the resonance of the exciton at Γ, at room temperature, by ultraviolet reflectance, on a single crystal, taken here to be of the form with space group Fm-3m (Letz et al., arXiv:cond-mat/0306510, 2003).", "A measured gap includes the effects of vibrations and of spin–orbit coupling, which usually narrow it, and an optical one is lower again by the exciton's binding. Where the gap is indirect, a value that isn't said to be direct or indirect may be the lowest direct gap.", "A measured optical gap includes the effect of vibrations, which usually narrow it, by as much as 1 eV in the widest gaps. The exciton's binding lowers it too, and only some calculations include that. It can lie above a calculated one where the gap is indirect or forbidden, or where it is read from a Tauc plot, which depends on the kind of transition that is assumed.", "Measured: band gap 12.0 eV (fluorite).", "Measured: band gap 11.92 eV.", "Measured: band gap 12.0 eV.", "Measured: smallest direct gap 12.1 eV (far-UV reflectance)."], "structure": {"cell": {"a": 5.439}, "sites": [["Ca", "4a", 0, 0, 0], ["F", "8c", 0.25, 0.25, 0.25]], "relaxed_in": "r²SCAN", "starting_structure": "a measured one from the Crystallography Open Database"}, "ground_state": {"method": "r²SCAN", "program": "dft", "energy_above_hull_meV_per_atom": 0, "band_gap_eV": 8.03, "magnetic_order": "none"}, "notes_on_the_results": {"notes": ["Spin–orbit coupling doesn't change the gap in r²SCAN on this structure, and so is taken not to change HSE06's.", "The remaining notes are on the crystal's structure and ground state.", "Only estimates put some other structures of this formula higher, so one may still be lower. They rest partly on a stored DFT result in the DFT code's r²SCAN+rVV10, shifted by a fit to the scale of the DFT code's r²SCAN, and partly on a structure that a learned potential relaxed, and DFT didn't."]}, "run_times": {"this_property": ["HSE06 single point with band energies (3 atoms, 5×5×5 k-mesh, bands at 2 k-points): 4 s on 16 vCPUs (Intel Xeon).", "r²SCAN+SOC single point with band energies (3 atoms, 6×6×6 k-mesh, with a search for the band edges): 3 s on 4 vCPUs (AMD EPYC).", "Together these used 76 vCPU-seconds.", "Of these, the runs added for a study of the band edges with spin–orbit coupling used 12 vCPU-seconds."]}}